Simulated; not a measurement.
{"film": "amorphous In–Ga–Zn oxide (In:Ga:Zn = 5:1:6)", "defect": "two added H, from a split H₂", "method": "Plane-wave PAW DFT in VASP 6.6.1, with the potentials In_d, Ga_d_GW, Zn, O and H, at 450 eV, in a periodic amorphous cell of about 72 metal atoms, made self-consistent at the one k-point (¼, ¼, ¼). Each run begins with a rough one in PBEsol, which in a charged cell gives a BRMIX warning, as it starts from neutral atoms. Every run is a single point at a structure that r²SCAN relaxed in our DFT code, in a cell that a learned potential had quenched. A defect's structure is a minimum from a search about one site. It needn't be the lowest there, nor its charge the stable one. The cell has one defect for about 100 O, and a uniform background cancels any charge. Its O are matched to the perfect film's by the least movement, which also names any vacant site, and a distance from the defect is from the nearest of that site and its H. r²SCAN and LAK are meta-GGAs, and HSE06 is a screened hybrid. A shift is a core electron's binding energy, as XPS sees it, less its element's mean in the perfect cell. An initial-state shift has no hole, and is that of the depth of r²SCAN's 1s level, for the metals too. A shift with the hole comes from the cost in total energy of taking an electron from one atom's O 1s, In 3d, Ga 2p or Zn 2p shell and out of the cell, while the valence electrons relax, without spin, and the atoms and the other core electrons are held. That cost less the 1s level's depth is set against its mean over eight O, or two atoms of that metal, drawn at random from the perfect cell, and the difference is added to the initial-state shift. A defect's cell is aligned with the perfect one on the levels of the half of the atoms that lie furthest from the defect. The atoms described are any hydroxyl's O, the nearest metal to any H on metal and, where electrons are trapped, the nearby metal or pair of metals whose spheres gain most s electrons in r²SCAN. Beside an H, those must also match the metals that hold the electrons in our DFT code. If that leaves no O or no metal, the most changed one is added, which is that within 4 Å whose 1s level the defect moves most, up or down. In, Ga and Zn count as bonded to O within 2.65, 2.35 and 2.5 Å, and to H within 2.45, 2.2 and 2.25, and H to O within 1.3.", "film's_making": "The film is modelled by 7 cubic, periodic and stoichiometric cells of 162 atoms, with no surface and no hydrogen of their own. A learned potential cooled each from a melt, at 10 K/ps from 1,900 to 700 K, at no pressure. 1 more of this film's cells was dropped for beginning to crystallise. r²SCAN relaxed the cells to zero pressure, though a cube keeps a shear stress of about 1 GPa, and aged them: it put a vacancy (neutral, and +2) or a proton at each O, or a hydride beside each metal atom, relaxed, undid that and relaxed again, and kept any form that was over 0.04 eV lower with no O–O or metal–metal bond. A wider search can still find lower ones. A sputtered or ALD film isn't made so, and its structure may differ.", "known_errors": "An initial-state shift can have the wrong sign beside a defect: in our first 450 or so defects, r²SCAN's hole added 0.4 to 1.0 eV at a hydroxyl, and took 0.3 to 1.0 eV from a metal with trapped electrons, 0.2 ± 0.1 from a hydride's metal and 0.1 ± 0.2 from an O beside a vacancy. Beside a charged defect that was alone, with no free carriers, the shifts would be roughly 0.2 eV higher for each positive charge and lower for each negative one, which can be 100% of them, and that isn't added. The few drawn atoms leave the zero of the shifts with a hole unsure by about 0.04 eV, or 8% of a shift of 0.5 eV. In five defects' cells, a cutoff of 600 eV or four k-points moved r²SCAN's shifts by at most 0.01 eV, or 2% of their mean size. Between gases, such shifts were within about 5% of those of PySCF with all electrons, though each metal had only two or three gases. No larger cell was tried, and no second code has repeated a film.", "lab_check": "Against hydroxyls' measured O 1s shifts in eight crystalline hydroxides and oxyhydroxides, r²SCAN's were 14% (0.16 eV) off on average, mostly too small, which passes our bar of 25%. LAK's and HSE06's were 12% off. In amorphous InGaZnO₄, ZnGa₂O₄ and ZnAl₂O₄, seven separations of O 1s from a metal's line, less the same in that metal's own oxide, were 92% (0.23 eV) off in r²SCAN, which misses that bar, though the sources themselves scatter by 0.1 to 0.3 eV. The shifts of metal–metal bonds in GaSe and InSe had the right sign and were 33% too small, but are too few for a test. No shift at a vacancy or a hydride was checked.", "series": "XPS shifts: split H₂ molecules in amorphous In–Ga–Zn oxide (In:Ga:Zn = 5:1:6)", "cell": {"name": "cell 7, site 109", "atoms_with_no_defect": "In30 Ga6 Zn36 O90", "side_Å": 12.73, "film's_density_g/cm³": 6.14}, "charge": "0", "hydrogen_is": "one H on metal and a hydroxyl", "atoms_within_4_Å_of_the_defect_or_described_below,_by_their_numbers_in_this_cell,_xyz_in_Å": "H 162: 0.00 0.00 0.00; H 163: 0.51 0.44 1.59; O 109: 0.58 0.06 2.49; Zn 65: -0.20 -1.15 -1.21; Zn 39: 0.03 1.65 -0.64; O 126: 1.78 2.10 0.29; In 7: -0.98 -1.29 3.01; Zn 47: 0.87 1.11 4.18; O 148: -1.93 1.91 -0.30; Zn 37: -2.74 0.03 -0.04; O 74: 0.09 1.14 -2.57; O 118: -2.12 -0.75 -1.75; In 11: 2.46 -1.34 2.77; O 146: -0.60 -2.94 -0.34; O 161: 1.35 -1.41 -2.38; O 131: -2.44 -1.10 1.55; O 147: 2.25 -2.12 0.77; O 89: 2.11 2.40 3.63; O 110: -0.34 3.59 2.28; In 3: 1.72 3.52 1.92; O 105: 3.84 0.11 2.14; O 82: -2.48 1.36 3.01; O 158: 0.79 -2.46 3.54; In 4: -2.09 2.82 1.56; In 0: 3.76 1.40 0.58; In 14: 3.04 -1.56 -1.06; O 106: 2.04 -0.42 4.75; O 100: 3.32 0.61 -1.49; Zn 66: -1.82 0.43 -3.21; Zn 58: -2.12 -2.95 0.87; Zn 70: 1.18 -3.64 0.30; O 102: 0.54 3.61 -1.53", "atoms": [{"line": "O 1s of atom 109", "is": "a hydroxyl's O", "neighbours_(and_how_many_O_each_metal_has)": "Zn at 2.02 Å (4 O), In at 2.12 Å (5 O), In at 2.37 Å (6 O); H at 0.972 Å", "from_the_defect_Å": 0.97, "in_the_perfect_film": "Zn at 1.94 Å (4 O), In at 2.03 Å (5 O), In at 2.22 Å (6 O)", "moved_from_there_Å": 0.14, "initial-state_shift_in_r²SCAN_eV": 1.16, "of_which_the_change_from_the_perfect_film_eV": 1.81, "shift_with_the_hole_eV": {"r²SCAN": 1.97, "LAK": 2.11, "HSE06": 2.01}}, {"line": "Zn 2p of atom 65", "is": "the nearest metal to an H on metal", "neighbours": "O at 1.96, 2.03 and 2.03 Å; H at 1.68 Å; nearest metal Zn at 2.87 Å", "from_the_defect_Å": 1.68, "in_the_perfect_film": "O at 1.92, 1.96, 2.01 and 2.15 Å; nearest metal In at 2.89 Å", "moved_from_there_Å": 0.84, "initial-state_shift_in_r²SCAN_eV": 0.4, "of_which_the_change_from_the_perfect_film_eV": 0.16, "shift_with_the_hole_eV": {"r²SCAN": 0.23, "LAK": 0.22, "HSE06": 0.2}}], "other_atoms_within_4_Å": {"columns": "the atom (and its neighbours), its distance from the defect in Å, its initial-state shift in r²SCAN, and the change in that from the perfect film, in eV", "rows": ["Zn 39 (4 O and 1 H, was 4 O) 1.77 0.40 -0.01", "O 126 (In3Zn) 2.47 0.15 -0.09", "In 7 (5 O) 2.68 0.49 0.32", "Zn 47 (4 O) 2.70 0.18 0.44", "O 148 (InZn3) 2.73 0.55 -0.16", "Zn 37 (4 O) 2.74 0.21 -0.04", "O 74 (InZn3) 2.82 -0.15 -0.07", "O 118 (Zn4) 2.85 0.34 -0.23", "In 11 (6 O) 2.89 -0.22 0.31", "O 146 (InZn3) 3.02 0.35 0.13", "O 161 (In2Zn2) 3.08 -0.09 0.06", "O 131 (InZn3) 3.09 0.26 0.04", "O 147 (In2Zn) 3.19 -0.20 0.10", "O 89 (InGaZn) 3.25 -0.42 0.09", "O 110 (In3) 3.34 -0.04 0.07", "In 3 (6 O) 3.34 -0.20 0.02", "O 105 (In2Zn) 3.39 -0.32 0.09", "O 82 (InGaZn, was In2GaZn) 3.43 0.00 -0.20", "O 158 (In2GaZn) 3.50 0.12 0.26", "In 4 (4 O, was 5 O) 3.52 0.17 0.00", "In 0 (5 O) 3.54 -0.03 0.01", "In 14 (5 O) 3.58 0.06 0.12", "O 106 (In2Zn2) 3.62 0.06 0.25", "O 100 (In3Zn) 3.69 0.30 0.05", "Zn 66 (4 O) 3.71 0.54 -0.07", "Zn 58 (4 O) 3.74 0.13 0.22", "Zn 70 (4 O) 3.84 -0.01 0.14", "O 102 (In2Zn2) 3.96 -0.31 -0.17"]}, "initial-state_shifts_in_r²SCAN_of_the_cell's_89_O_other_than_a_hydroxyl's": {"mean_change_from_the_perfect_film_of_the_16_within_4_Å_eV": 0.01, "greatest_eV": {"here": 0.79, "at_the_same_sites_in_the_perfect_film": 0.75}, "number_over_+0.8_eV": {"here": 0, "at_the_same_sites_in_the_perfect_film": 0}}, "mean_seconds_for_one_hole_on_16_vCPUs,_with_the_last_two_starting_from_r²SCAN's_orbitals": {"the start in PBEsol": 219, "r²SCAN": 404, "LAK": 462, "HSE06": 2466}, "run_times": ["r²SCAN ground state, with core levels and field gradients, in VASP, 2 runs (162 to 164 atoms): 623 to 640 s each on 16 vCPUs (AMD EPYC, Intel Xeon).", "single points with a core hole in r²SCAN, then LAK, then HSE06, in VASP, 2 runs (164 atoms): 3,347 to 3,758 s each on 16 vCPUs (AMD EPYC).", "LAK ground state, with core levels and field gradients, in VASP (164 atoms): 849 s on 16 vCPUs (AMD EPYC).", "HSE06 ground state, with core levels and field gradients, in VASP (164 atoms): 2,718 s on 16 vCPUs (AMD EPYC)."]}